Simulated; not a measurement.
{"formula": "C8H15NO6", "space_group": "P1", "property": "Bader charges", "method": {"name": "r²SCAN+rVV10, with Bader's analysis of the density", "program": "our DFT code", "known_error": "In our tests on over 100 crystals, our DFT code's and VASP's mean charges of an element differed by 0.01 e in the median, and by about 0.3 e at most, in perchlorates, where our DFT code's match a calculation with all the electrons."}, "notes": ["Sites are numbered by element in the order of the structure's list, and are given only where an element's atoms differ by 0.05 e or more.", "A Bader charge is not an oxidation state: in a salt it's usually smaller, and in an alloy it also counts how the atoms share the space.", "Our own script averages the atoms' charges, and gives any maximum of the density on a bond between two like atoms of a non-metal or metalloid to those atoms.", "The remaining notes are on the crystal's structure and ground state.", "In a crystal of molecules, the gap in r²SCAN+rVV10 was typically 35 to 45% narrower than by G₀W₀ in our tests."], "structure": {"cell": {"a": 5.612, "b": 9.651, "c": 9.497, "alpha": 88.55, "beta": 78.86, "gamma": 81.01}, "sites": [["C", "1a", 0, 0, 0], ["C", "1a", -0.0085, 0.1848, 0.7294], ["C", "1a", 0.1097, 0.8662, 0.0659], ["C", "1a", 0.2395, 0.3153, 0.3671], ["C", "1a", 0.2859, 0.3865, 0.0544], ["C", "1a", 0.4486, 0.4714, 0.7181], ["C", "1a", 0.4809, 0.6603, 0.5375], ["C", "1a", 0.4858, 0.8535, 0.3502], ["C", "1a", 0.5213, 0.4491, 0.0615], ["C", "1a", 0.6276, 0.5543, 0.6234], ["C", "1a", 0.6351, 0.7336, 0.4177], ["C", "1a", 0.6776, 0.0475, 0.6708], ["C", "1a", 0.7738, 0.6247, 0.7127], ["C", "1a", 0.7917, 0.097, 0.7903], ["C", "1a", 0.892, 0.9683, 0.8708], ["C", "1a", 1.0103, 0.2494, 0.356], ["H", "1a", 0.0368, 0.9027, 0.7967], ["H", "1a", 0.0681, 0.2281, 0.813], ["H", "1a", 0.1442, 0.0653, 0.9698], ["H", "1a", 0.1419, 0.1216, 0.6567], ["H", "1a", 0.229, 1.0108, 0.3978], ["H", "1a", 0.3515, 0.7031, 0.0228], ["H", "1a", 0.3139, 0.5415, 0.7933], ["H", "1a", 0.3478, 0.4181, 0.6539], ["H", "1a", 0.3698, 0.7415, 0.6109], ["H", "1a", 0.3546, 0.6082, 0.4909], ["H", "1a", 0.5876, 0.2717, 0.3658], ["H", "1a", 0.5453, 0.3919, 0.7796], ["H", "1a", 0.5346, -0.016, 0.7132], ["H", "1a", 0.6519, 0.7021, 0.7861], ["H", "1a", 0.5953, 0.1359, 0.6133], ["H", "1a", 0.6587, 0.6204, 0.2275], ["H", "1a", 0.646, 0.1621, 0.8648], ["H", "1a", 0.663, 0.0232, 0.1418], ["H", "1a", 0.7564, 0.4803, 0.5491], ["H", "1a", 0.7477, 0.1782, 0.0802], ["H", "1a", 0.7746, 0.7797, 0.4588], ["H", "1a", 0.7463, 0.9045, 0.9074], ["H", "1a", 0.8182, 0.9839, 0.5925], ["H", "1a", 0.8692, 0.5473, 0.777], ["H", "1a", 0.8316, 0.537, 0.338], ["H", "1a", 0.9159, 0.6769, 0.2441], ["H", "1a", 0.9137, 0.6778, 0.6462], ["H", "1a", 0.8804, 0.0857, 0.2051], ["H", "1a", 0.917, 0.2736, 0.6687], ["H", "1a", 0.9432, 0.4325, 0.0482], ["O", "1a", 0.0275, 0.1189, 0.3479], ["O", "1a", 0.0421, 0.8354, 0.1909], ["O", "1a", 0.0928, 0.4813, 0.051], ["O", "1a", 0.2296, 0.4422, 0.3688], ["O", "1a", 0.2797, 0.7899, 0.9735], ["O", "1a", 0.2884, 0.26, 0.0552], ["O", "1a", 0.3265, 0.9319, 0.4459], ["O", "1a", 0.4355, 0.2227, 0.3695], ["O", "1a", 0.5056, 0.5775, 0.0843], ["O", "1a", 0.5184, 0.8722, 0.2209], ["O", "1a", 0.7162, 0.3622, 0.0463], ["O", "1a", 0.8199, 0.3359, 0.3518], ["N", "1a", 0.7686, 0.6345, 0.3006], ["N", "1a", 0.8089, 0.0776, 0.113]], "relaxed_in": "r²SCAN+rVV10", "starting_structure": "a measured one from the Crystallography Open Database"}, "values": {"mean_charges_e": {"C": 0.69, "H": 0.21, "O": -1.24, "N": -1.15}, "charges_of_unlike_sites_e": {"C1": 0.3, "C2": -0.03, "C3": 1.72, "C4": 1.71, "C5": 1.71, "C6": -0.02, "C7": 0.01, "C8": 1.72, "C9": 1.77, "C10": 0.07, "C11": 0.3, "C12": -0.01, "C13": -0.02, "C14": 0.07, "C15": 0.01, "C16": 1.77, "H1": 0.04, "H2": 0.01, "H3": 0.11, "H4": 0.02, "H5": 0.67, "H6": 0.67, "H7": 0.02, "H8": 0.01, "H9": 0.03, "H10": 0.05, "H11": 0.66, "H12": 0.0, "H13": 0.0, "H14": 0.02, "H15": 0.02, "H16": 0.51, "H17": 0.01, "H18": 0.5, "H19": 0.01, "H20": 0.52, "H21": 0.08, "H22": 0.02, "H23": 0.0, "H24": 0.01, "H25": 0.51, "H26": 0.51, "H27": -0.01, "H28": 0.51, "H29": 0.0, "H30": 0.66}, "mean_basin_volumes_Å3": {"C": 7.0, "H": 5.2, "O": 16.5, "N": 12.2}}, "ground_state": {"method": "r²SCAN+rVV10", "program": "our DFT code", "energy_above_hull_meV_per_atom": 116, "magnetic_order": "none"}, "notes_on_the_results": {"notes": ["The remaining notes are on the crystal's structure and ground state.", "Its volume ends 7% smaller than in the measured structure from which it began. The calculation leaves out thermal and zero-point expansion."]}, "run_times": {"this_property": ["Our DFT code, r²SCAN+rVV10 single point with Bader charges (60 atoms, 84 k-points): 33 s on 16 vCPUs (AMD EPYC)."]}}